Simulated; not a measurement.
{"material": "amorphous Hf₀.₇Ga₀.₃O₁.₈₅ on monolayer MoS₂", "family": "amorphous insulators on monolayer channels", "design": {"channel": "MoS2", "host": "Hf", "guest": "Ga", "share": 0.3, "nitrogen": 0}, "what": "one periodic stack of amorphous Hf₀.₇Ga₀.₃O₁.₈₅ and monolayer MoS₂, with two interfaces", "formula": "Ga12Hf28Mo12H8O78S24", "method": "A stack is periodic, with one perfect trigonal prismatic sheet of 12 formula units between the two faces of a film of the insulator. The film was melted and quenched alone by the learned potential PET-MAD, with every mass set to 25 u, and four hydrogens on each face, which extra anions balance (two H₂O in an oxide). Restraints kept it within 21 Å, the anions apart, and each hydrogen on an anion near its face. That potential, with D3's dispersion, laid the sheet on the film and set the stack's height. Then r²SCAN+rVV10 relaxed its atoms for up to about eight steps at Γ, and r²SCAN at one other k-point lined up the sheet and the film's middle by the potentials at their atoms. The insulator's edges are medians over 6 cells of the glass alone, which PET-MAD quenched and r²SCAN relaxed. They are from PBE0 with 1/ε∞ of exact exchange, in one snapshot of PET-MAD's zero-point and 300 K vibrations. The sheet is cut from the 2H crystal, as r²SCAN+rVV10 relaxes that. Its edges are the free sheet's in HSE06, each moved as spin–orbit coupling moves r²SCAN's. The code is our DFT code, but for the crystal, the spin–orbit shifts and the glass's ε∞, which are VASP's.", "check_against_measurements": {"summary": "This method failed its check, against 20 barriers for holes by photoemission on MoS₂ and WS₂ of one or more layers. A change of insulator was 1.31 eV off (root mean square), where 0.5 was allowed and predicting no change gives 1.28. The values were 1.0 eV off, and the worst, one each of TiO₂ and ZnO, 2.5 eV. Three changes of channel on silica were 0.95 eV off, against 0.57. Six conduction edges by internal photoemission were from 0.4 eV too low to 1.4 eV too high. These figures are from before hydrogen was tethered to the anions in the melt. The channel's gap, which the barrier for electrons subtracts, is unchecked, as are the density, the permittivity and the bonds.", "properties": {}}, "caveats": ["The barriers rest on the dipoles of the film's faces, which the potential and the assumed amount of hydrogen set, and the standard errors leave that out. The potential feels no long-range field, and nothing keeps a film unpolarised. So a stack's barriers are for the film's middle, between faces whose own can differ by 2 eV. An insulator that is grown on a sheet may meet it quite differently, and its screening of the sheet's gap isn't included.", "A stack has a gap if r²SCAN gives it over 0.3 eV at its one k-point. The others are averaged in, and the mean is unsound if they are the majority.", "By our own rule, a cell is partly crystallised if its cations' strongest Bragg peak is over half a perfect crystal's. Glassy ones have 0.15 to 0.4 of it, and some lie between.", "The hybrid's gaps of these glasses can miss those of real films by about 2 eV either way. Silica's is 9.9 eV against a measured 8.9 (Afanas'ev and Stesmans, 2000).", "The quick quench leaves defects in some films, such as molecules of water, or silicon with under four anions."], "against_photoemission": "This very pair wasn't compared. In the check's HfO₂ on multilayer MoS₂, the barrier for holes is 0.19 eV above the median of 2 series of measurements (whose values span 0.2 eV). This design may miss by another amount.", "this_stack": {"electron_barrier_ev": 1.672, "hole_barrier_ev": 2.207, "r2scan_gap_at_one_k_point_ev": 2.147}, "mean_of_all_stacks": {"electron_barrier_ev": 1.877, "hole_barrier_ev": 2.002, "percent_with_a_gap": 100.0}, "partly_crystallised": false, "strongest_bragg_peak_of_the_cations": 0.197, "closest_pair_across_without_hydrogen": {"atoms": "S–O", "angstrom": 3.19}, "hydrogens_on_no_anion": 0, "oxygens_with_two_or_more_hydrogens": 0, "quench_ps": 15.0, "structure_from_learned_potential": {"lattice_angstrom": [[11.0, 0.0, 0.0], [-5.5, 9.526, 0.0], [0.0, 0.0, 26.399]], "sites_fractional": [["Mo", 0.173, 0.6623, 0.0614], ["S", 0.8406, 0.3285, 0.0027], ["S", 0.8392, 0.3287, 0.1202], ["Mo", 0.3392, 0.995, 0.0609], ["S", 0.0062, 0.6612, 0.0022], ["S", 0.0058, 0.6627, 0.1199], ["Mo", 0.1726, 0.1624, 0.0607], ["S", 0.8386, 0.8283, 0.0016], ["S", 0.8386, 0.8274, 0.1191], ["Mo", 0.3392, 0.4962, 0.0612], ["S", 0.006, 0.1633, 0.002], ["S", 0.0062, 0.1625, 0.1196], ["Mo", 0.5051, 0.8282, 0.061], ["S", 0.1726, 0.496, 0.0025], ["S", 0.1729, 0.4962, 0.1203], ["Mo", 0.5051, 0.3284, 0.061], ["S", 0.1731, 0.9957, 0.0019], ["S", 0.1721, 0.9955, 0.1195], ["Mo", 0.6716, 0.662, 0.0605], ["S", 0.3393, 0.3298, 0.0021], ["S", 0.3387, 0.3291, 0.1199], ["Mo", 0.839, 0.9951, 0.0606], ["S", 0.5049, 0.6621, 0.0021], ["S", 0.5063, 0.6627, 0.1198], ["Mo", 0.6727, 0.1624, 0.061], ["S", 0.3389, 0.8285, 0.0023], ["S", 0.3394, 0.8294, 0.12], ["Mo", 0.8394, 0.4949, 0.0611], ["S", 0.5057, 0.1619, 0.0021], ["S", 0.5054, 0.1622, 0.1197], ["Mo", 0.0056, 0.8283, 0.0605], ["S", 0.6722, 0.495, 0.0023], ["S", 0.672, 0.4958, 0.1197], ["Mo", 0.0064, 0.3294, 0.0614], ["S", 0.6718, 0.9953, 0.002], ["S", 0.672, 0.9954, 0.1195], ["Ga", 0.0182, 0.5256, 0.6088], ["O", 0.3498, 0.2199, 0.3275], ["O", 0.7517, 0.3664, 0.8954], ["Hf", 0.7993, 0.8906, 0.577], ["Hf", 0.4203, 0.2671, 0.7679], ["O", 0.6514, 0.2775, 0.2922], ["Hf", 0.6745, 0.2825, 0.83], ["Ga", 0.1905, 0.9616, 0.7547], ["O", 0.1628, 0.3774, 0.341], ["O", 0.7841, 0.5922, 0.4632], ["Hf", 0.7705, 0.1711, 0.5518], ["O", 0.2239, 0.423, 0.6329], ["Hf", 0.1329, 0.2497, 0.771], ["O", 0.9878, 0.5506, 0.4816], ["O", 0.5402, 0.5883, 0.4186], ["O", 0.7362, 0.6932, 0.545], ["Hf", 0.9333, 0.7104, 0.5195], ["O", 0.6904, 0.2268, 0.6989], ["O", 0.9508, 0.3476, 0.5757], ["O", 0.219, 0.3737, 0.5308], ["O", 0.0214, 0.115, 0.4194], ["O", 0.3073, 0.6676, 0.2746], ["O", 0.769, 0.5967, 0.6705], ["O", 0.1218, 0.6829, 0.3673], ["O", 0.4478, 0.6187, 0.5077], ["O", 0.4698, 0.1918, 0.8262], ["O", 0.6284, 0.1964, 0.5952], ["O", 0.3463, 0.3901, 0.7998], ["O", 0.2662, 0.285, 0.7128], ["O", 0.7938, 0.8573, 0.4223], ["O", 0.9114, 0.234, 0.4884], ["O", 0.9791, 0.1939, 0.7138], ["O", 0.9158, 0.4329, 0.3697], ["O", 0.1686, 0.46, 0.7657], ["O", 0.3385, 0.6978, 0.7216], ["Ga", 0.6937, 0.704, 0.3728], ["Hf", 0.7985, 0.9805, 0.2871], ["O", 0.1981, 0.1128, 0.7899], ["O", 0.1785, 0.461, 0.4392], ["Hf", 0.3915, 0.5758, 0.768], ["O", 0.6037, 0.5258, 0.3323], ["O", 0.1983, 0.7968, 0.7703], ["O", 0.3126, 0.3117, 0.4271], ["O", 0.3686, 0.0815, 0.7257], ["Hf", 0.339, 0.3196, 0.6443], ["O", 0.8489, 0.0908, 0.6062], ["O", 0.6541, 0.9611, 0.7203], ["Hf", 0.7834, 0.1454, 0.7527], ["Ga", 0.5979, 0.0941, 0.2942], ["O", 0.1432, 0.824, 0.5427], ["O", 0.8592, 0.9826, 0.2181], ["Hf", 0.6024, 0.5678, 0.4932], ["O", 0.3071, 0.7692, 0.455], ["O", 0.6368, 0.4169, 0.779], ["O", 0.19, 0.9149, 0.6329], ["O", 0.4009, 0.9669, 0.543], ["Hf", 0.1202, 0.5872, 0.724], ["Hf", 0.0209, 0.2602, 0.642], ["O", 0.9221, 0.6093, 0.5848], ["Hf", 0.0661, 0.4313, 0.5056], ["O", 0.1775, 0.5899, 0.5607], ["Hf", 0.3684, 0.6335, 0.4383], ["Hf", 0.2948, 0.8714, 0.3833], ["Ga", 0.6183, 0.6078, 0.6515], ["O", 0.4795, 0.4963, 0.605], ["O", 0.7985, 0.1527, 0.31], ["O", 0.0294, 0.8893, 0.7206], ["Hf", 0.8182, 0.0365, 0.4502], ["O", 0.6776, 0.0557, 0.4138], ["Hf", 0.4732, 0.3541, 0.3749], ["O", 0.9397, 0.1537, 0.807], ["O", 0.3867, 0.0285, 0.4387], ["Hf", 0.9859, 0.7583, 0.6672], ["Hf", 0.939, 0.5964, 0.4105], ["Ga", 0.8355, 0.3402, 0.3086], ["O", 0.5228, 0.3383, 0.6888], ["Ga", 0.5849, 0.1446, 0.4329], ["Hf", 0.7533, 0.434, 0.72], ["O", 0.1389, 0.1685, 0.6176], ["O", 0.4944, 0.3637, 0.5108], ["O", 0.9672, 0.9223, 0.5282], ["O", 0.9452, 0.973, 0.3257], ["O", 0.9507, 0.6075, 0.7271], ["O", 0.189, 0.9629, 0.3607], ["O", 0.405, 0.7182, 0.6093], ["O", 0.0686, 0.8131, 0.4472], ["Hf", 0.1358, 0.5351, 0.324], ["Hf", 0.0045, 0.9224, 0.3878], ["O", 0.7277, 0.978, 0.5205], ["Hf", 0.5167, 0.8082, 0.6779], ["O", 0.9931, 0.4602, 0.2728], ["O", 0.4776, 0.7169, 0.8196], ["O", 0.5953, 0.2978, 0.4039], ["Ga", 0.1463, 0.2941, 0.3998], ["Ga", 0.2977, 0.2859, 0.4969], ["O", 0.6639, 0.79, 0.6334], ["O", 0.3716, 0.701, 0.367], ["O", 0.9906, 0.4234, 0.6704], ["Ga", 0.3359, 0.5456, 0.5767], ["O", 0.5884, 0.9404, 0.2606], ["O", 0.8345, 0.3532, 0.7741], ["Hf", 0.4819, 0.1769, 0.5425], ["O", 0.4529, 0.9603, 0.3349], ["O", 0.9427, 0.8802, 0.6208], ["O", 0.6763, 0.1067, 0.8158], ["O", 0.6442, 0.2004, 0.4991], ["O", 0.3851, 0.178, 0.6097], ["Ga", 0.4785, 0.8004, 0.309], ["O", 0.4457, 0.9385, 0.6493], ["O", 0.5201, 0.6196, 0.7082], ["O", 0.2656, 0.1134, 0.5188], ["Hf", 0.2871, 0.8119, 0.5981], ["Hf", 0.1333, 0.0059, 0.5813], ["O", 0.8699, 0.709, 0.3693], ["Ga", 0.2615, 0.8972, 0.4874], ["Hf", 0.5026, 0.139, 0.6658], ["O", 0.6466, 0.7978, 0.3241], ["O", 0.1369, 0.6816, 0.6538], ["H", 0.2842, 0.1189, 0.3332], ["H", 0.8044, 0.9857, 0.1902], ["H", 0.6531, 0.5155, 0.304], ["H", 0.2991, 0.6783, 0.2387], ["H", 0.9056, 0.1367, 0.8412], ["H", 0.5342, 0.8176, 0.8201], ["H", 0.7249, 0.4097, 0.921], ["H", 0.2954, 0.8262, 0.7771]]}, "structure_after_r2scan": {"lattice_angstrom": [[11.0, 0.0, 0.0], [-5.5, 9.526, 0.0], [0.0, 0.0, 26.399]], "sites_fractional": [["Mo", 0.1912, 0.6396, 0.0613], ["S", 0.8587, 0.3065, 0.0023], ["S", 0.8581, 0.3061, 0.1208], ["Mo", 0.3582, 0.9731, 0.0613], ["S", 0.0244, 0.6391, 0.0021], ["S", 0.0249, 0.6398, 0.1206], ["Mo", 0.1915, 0.1398, 0.0612], ["S", 0.8582, 0.8064, 0.0019], ["S", 0.8584, 0.8063, 0.1202], ["Mo", 0.3582, 0.473, 0.0614], ["S", 0.025, 0.1401, 0.002], ["S", 0.0253, 0.1398, 0.1202], ["Mo", 0.524, 0.8058, 0.0611], ["S", 0.1914, 0.4729, 0.0022], ["S", 0.1915, 0.4731, 0.1206], ["Mo", 0.5242, 0.3059, 0.0615], ["S", 0.1916, 0.973, 0.0021], ["S", 0.1913, 0.973, 0.1204], ["Mo", 0.6914, 0.6403, 0.0613], ["S", 0.3582, 0.3065, 0.0021], ["S", 0.3577, 0.3061, 0.1205], ["Mo", 0.8585, 0.9731, 0.061], ["S", 0.5244, 0.6395, 0.002], ["S", 0.5248, 0.64, 0.1205], ["Mo", 0.6915, 0.1405, 0.0612], ["S", 0.3576, 0.8062, 0.0021], ["S", 0.3578, 0.8061, 0.1205], ["Mo", 0.8585, 0.4728, 0.0616], ["S", 0.5246, 0.14, 0.002], ["S", 0.5247, 0.1397, 0.1206], ["Mo", 0.0247, 0.8061, 0.0612], ["S", 0.6913, 0.4732, 0.0028], ["S", 0.6913, 0.4733, 0.1205], ["Mo", 0.0247, 0.3063, 0.0614], ["S", 0.6912, 0.9733, 0.002], ["S", 0.6904, 0.9729, 0.1195], ["Ga", 0.0116, 0.5316, 0.6091], ["O", 0.3427, 0.2309, 0.3278], ["O", 0.7569, 0.3733, 0.8944], ["Hf", 0.7935, 0.8977, 0.577], ["Hf", 0.4163, 0.2736, 0.7684], ["O", 0.6477, 0.283, 0.2912], ["Hf", 0.6739, 0.2924, 0.8293], ["Ga", 0.1839, 0.9693, 0.7543], ["O", 0.1578, 0.3859, 0.3413], ["O", 0.7779, 0.5986, 0.4633], ["Hf", 0.764, 0.1774, 0.5517], ["O", 0.2176, 0.43, 0.6331], ["Hf", 0.1271, 0.2555, 0.7705], ["O", 0.9825, 0.5586, 0.4817], ["O", 0.5352, 0.595, 0.4184], ["O", 0.7296, 0.7003, 0.5447], ["Hf", 0.9263, 0.7168, 0.5199], ["O", 0.684, 0.232, 0.6982], ["O", 0.9433, 0.3541, 0.5757], ["O", 0.2121, 0.3798, 0.5308], ["O", 0.0173, 0.1233, 0.4209], ["O", 0.3033, 0.6762, 0.2748], ["O", 0.7628, 0.603, 0.6698], ["O", 0.1177, 0.6902, 0.3678], ["O", 0.4413, 0.6243, 0.5076], ["O", 0.4687, 0.202, 0.8267], ["O", 0.6202, 0.1997, 0.595], ["O", 0.3411, 0.3958, 0.7988], ["O", 0.2594, 0.2883, 0.7123], ["O", 0.7871, 0.864, 0.4235], ["O", 0.9044, 0.2417, 0.4886], ["O", 0.9747, 0.2007, 0.7131], ["O", 0.909, 0.4398, 0.3698], ["O", 0.162, 0.4646, 0.7654], ["O", 0.3318, 0.7026, 0.7218], ["Ga", 0.6906, 0.7133, 0.3735], ["Hf", 0.7951, 0.9865, 0.2872], ["O", 0.194, 0.1197, 0.7902], ["O", 0.1721, 0.4693, 0.4391], ["Hf", 0.3845, 0.5816, 0.7678], ["O", 0.6004, 0.5364, 0.3318], ["O", 0.1916, 0.8027, 0.768], ["O", 0.3077, 0.3195, 0.4272], ["O", 0.3635, 0.0877, 0.726], ["Hf", 0.3332, 0.3256, 0.6441], ["O", 0.8426, 0.0974, 0.6058], ["O", 0.6476, 0.9681, 0.7188], ["Hf", 0.7786, 0.1517, 0.7516], ["Ga", 0.5961, 0.1003, 0.2936], ["O", 0.1361, 0.8307, 0.5429], ["O", 0.8544, 0.973, 0.2194], ["Hf", 0.5966, 0.574, 0.4933], ["O", 0.3005, 0.7748, 0.4551], ["O", 0.6333, 0.4232, 0.7781], ["O", 0.1831, 0.9203, 0.6332], ["O", 0.3935, 0.9727, 0.5428], ["Hf", 0.1127, 0.5924, 0.7245], ["Hf", 0.0141, 0.2659, 0.6416], ["O", 0.9164, 0.6164, 0.5849], ["Hf", 0.0597, 0.4383, 0.5057], ["O", 0.1707, 0.5958, 0.5608], ["Hf", 0.3632, 0.641, 0.4385], ["Hf", 0.2908, 0.8805, 0.3829], ["Ga", 0.6118, 0.6139, 0.6511], ["O", 0.473, 0.5025, 0.6047], ["O", 0.7975, 0.1613, 0.3091], ["O", 0.0223, 0.8983, 0.7204], ["Hf", 0.8125, 0.0446, 0.4504], ["O", 0.6736, 0.0656, 0.4136], ["Hf", 0.4678, 0.3657, 0.3746], ["O", 0.9333, 0.156, 0.8061], ["O", 0.3815, 0.0345, 0.4387], ["Hf", 0.9806, 0.7655, 0.6676], ["Hf", 0.9349, 0.604, 0.4107], ["Ga", 0.8322, 0.3479, 0.3082], ["O", 0.5174, 0.344, 0.688], ["Ga", 0.5794, 0.1535, 0.4326], ["Hf", 0.7482, 0.4401, 0.7187], ["O", 0.1327, 0.1757, 0.6174], ["O", 0.488, 0.3702, 0.5112], ["O", 0.9614, 0.9312, 0.5282], ["O", 0.9402, 0.9818, 0.3273], ["O", 0.9442, 0.6148, 0.727], ["O", 0.1833, 0.9696, 0.3607], ["O", 0.3986, 0.724, 0.6091], ["O", 0.0633, 0.821, 0.4477], ["Hf", 0.1321, 0.5439, 0.3241], ["Hf", 0.0007, 0.9313, 0.3889], ["O", 0.7211, 0.9849, 0.5203], ["Hf", 0.5093, 0.8135, 0.6776], ["O", 0.9901, 0.4695, 0.2729], ["O", 0.4688, 0.7187, 0.8206], ["O", 0.5861, 0.3056, 0.4037], ["Ga", 0.1413, 0.302, 0.4], ["Ga", 0.2916, 0.2923, 0.497], ["O", 0.6579, 0.7963, 0.6333], ["O", 0.3678, 0.7083, 0.3672], ["O", 0.9826, 0.4287, 0.6704], ["Ga", 0.3293, 0.5511, 0.5768], ["O", 0.5855, 0.946, 0.2603], ["O", 0.8325, 0.3609, 0.7723], ["Hf", 0.4749, 0.1825, 0.5424], ["O", 0.4487, 0.9678, 0.3343], ["O", 0.9367, 0.8861, 0.6203], ["O", 0.6723, 0.1154, 0.8145], ["O", 0.638, 0.2079, 0.4989], ["O", 0.3768, 0.1821, 0.6096], ["Ga", 0.475, 0.8078, 0.3094], ["O", 0.4364, 0.9424, 0.6495], ["O", 0.5126, 0.6237, 0.7081], ["O", 0.2591, 0.1193, 0.5183], ["Hf", 0.2795, 0.8172, 0.5981], ["Hf", 0.1274, 0.0127, 0.5816], ["O", 0.8662, 0.7182, 0.3702], ["Ga", 0.2545, 0.9027, 0.4875], ["Hf", 0.4963, 0.1441, 0.6654], ["O", 0.6435, 0.8076, 0.3254], ["O", 0.1308, 0.6872, 0.654], ["H", 0.2789, 0.1291, 0.3313], ["H", 0.8006, 0.9684, 0.1899], ["H", 0.6469, 0.5277, 0.3023], ["H", 0.2953, 0.6843, 0.2388], ["H", 0.8977, 0.1334, 0.8401], ["H", 0.5239, 0.8191, 0.824], ["H", 0.7366, 0.4139, 0.923], ["H", 0.2895, 0.8329, 0.7738]]}, "definitions": "The barrier for holes is the channel's valence edge less the insulator's, and that for electrons is the insulator's conduction edge less the channel's. By our own rule, the glass's valence edge passes over one filled level for every 20 anions, which in oxides usually puts it 0.2 to 0.7 eV under the highest, and with nitrogen can put it further. Its conduction edge passes over up to as many empty levels that are spread over fewer than ten atoms.", "run_times": ["r²SCAN and HSE06 on the channel in our DFT code, 2 runs (3 to 12 atoms): 8 to 30 s each on 16 vCPUs (AMD EPYC, Intel Xeon).", "melt, quench and vibrations of the glass with PET-MAD, 6 runs (114 atoms): 1,248 to 3,515 s each on 4 vCPUs (AMD EPYC, Intel Xeon).", "r²SCAN relaxation of the glass in our DFT code, 6 runs (114 atoms): 141 to 385 s each on 16 vCPUs (AMD EPYC).", "levels of the glass in our DFT code, once with HSE06 and twice with dielectric-dependent PBE0, 6 runs (114 atoms): 635 to 1,113 s each on 16 vCPUs (AMD EPYC, Intel Xeon).", "melt and quench of the film with PET-MAD, 16 runs (126 atoms): 1,435 to 2,856 s each on 4 vCPUs (AMD EPYC, Intel Xeon).", "relaxation of the sheet on the film with PET-MAD and D3, 16 runs (162 atoms): 470 to 765 s each on 4 vCPUs (AMD EPYC).", "r²SCAN+rVV10 relaxation of the stack in our DFT code, 16 runs (162 atoms): 79 to 251 s each on 16 vCPUs (AMD EPYC, Intel Xeon)."]}